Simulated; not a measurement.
{"formula": "Li2Tl", "space_group": "Cmcm", "property": "optical response and colour of a metal", "method": {"name": "r²SCAN", "program": "dft", "known_error": "In our tests on 21 metals, its reflectance near 633 nm missed the measured one by 4 percentage points in the median, but by 19 to 28 in copper, TiN and AuAl₂, and in an earlier test by 38 in VN."}, "notes": ["The spectrum is that of independent particles, without local fields or spin–orbit coupling. The free electrons' damping isn't calculated, but taken as 0.1 eV. The transitions between bands are smeared by 0.1 eV, and their lifetimes, which would smooth peaks and dips, are left out.", "A reflectance is a flat surface's at normal incidence, and the colour is that of its mirror reflection in daylight. They and ε are means over polarisations. The film is free-standing and has that mean ε, and the sunlight is AM1.5G. The sphere is far smaller than the wavelength, and a value for a range is a mean over photon energy. The dip is the lowest clear local minimum from 390 to 750 nm, and its place is only rough.", "The lowest plasmon is taken as the first energy at which ε₁ rises through zero with an ε₂ under 2, or under 5 if that zero is sharp. The strongest peak of energy loss can lie far higher. Over 8 eV ε₁ often grazes zero, so the plasmon can be many eV wide, and another zero could have counted. Its energy hasn't been tested against measurement."], "caution": "The crystal's structure or ground state is in some doubt; see the notes after the results.", "structure": {"cell": {"a": 4.724, "b": 10.07, "c": 4.78}, "sites": [["Li", "4c", 0, 0.0835, 0.25], ["Li", "4c", 0, 0.7424, 0.25], ["Tl", "4c", 0, 0.405, 0.25]], "relaxed_in": "r²SCAN", "starting_structure": "a calculated one from the Materials Project"}, "values": {"unscreened_plasma_energy_of_free_electrons_eV": 5.66, "least_unscreened_plasma_energy_over_polarisations_eV": 4.68, "polarisation_of_plasmon_and_onset": "along c", "lowest_plasmon_eV": 10.38, "interband_onset_eV": null, "reflectance_percent": {"450 nm": 48, "550 nm": 51, "633 nm": 60, "650 nm": 62}, "permittivity_at_633_nm": {"ε1": -6.8, "ε2": 12}, "dip_in_reflectance": {"wavelength_nm": 480, "reflectance_percent": 47}, "interband_ε2": {"0.5 eV": 29, "0.75 eV": 27, "1 eV": 22, "1.25 eV": 15, "1.5 eV": 19, "2 eV": 12, "3 eV": 13, "5 eV": 3.2}, "plasmonic_quality_−ε1/ε2_at_633_nm": 0.55, "colour_CIELAB": {"L*": 78, "a*": 6, "b*": 4, "C*": 7}, "sunlight_absorbed_by_an_opaque_piece_percent": 37, "daylight_through_a_10_nm_film_percent": 35, "width_of_hyperbolic_range_eV": 0.0, "absorption_of_a_small_sphere_in_water_um2_per_um3": {"400 to 700 nm": 20, "700 to 1350 nm": 6.6}, "mean_interband_ε2_from_800_to_2500_nm": 22}, "ground_state": {"method": "r²SCAN", "program": "dft", "energy_above_hull_meV_per_atom": 0, "magnetic_order": "none"}, "notes_on_the_results": {"notes": ["The free electrons' plasma energy is 5.66 eV (5.6 along a, 4.7 along b and 6.5 along c). The plasmon is given for light polarised along c, where the crystal conducts best. With the transitions between bands, the lowest plasmon lies at 10.38 eV, where that polarisation's ε₁ rises through zero and ε₂, with the free electrons' part, is 0.35.", "Up to 8 eV, the mean ε₂ of the transitions between bands has local peaks of 31 at 0.6 eV, 19 at 1.5 eV and 14 at 3.1 eV. For light polarised along c, the ε₂ of the transitions between bands is already over 1 at 0.3 eV, the lowest energy that is looked at, so no onset is given. A clear window, in which it stays under 1 just above the plasmon, is looked for only where the plasmon lies under 5 eV.", "At 633 nm, by axis, ε is −5.7 + 7.9i along a, −4.3 + 15i along b and −10 + 14i along c. Depending on the polarisation, it reflects 58% along a, 56% along b and 66% along c, a contrast of 11 points by the unrounded values.", "The absorption of a small sphere of it in water has no strong, clear peak between 0.5 and 5 eV, but rises to 172 μm² per μm³ by 5 eV. The sphere's plasmon needs ε₁ near −3.5 and a small ε₂.", "From 2.36 eV to 3.14 eV, ε₁ is negative for one polarisation and positive for another. But to count as hyperbolic it has to be larger in size than ε₂ in both, and no such range is 0.05 eV wide. Within that stretch it comes nearest at 2.72 eV, where ε is 4.6 + 8.1i along a, −1.9 + 15i along b and −6.5 + 11i along c.", "The remaining notes are on the crystal's structure and ground state.", "Learned potentials relaxed some other structures of this formula and put them higher, and DFT didn't calculate them, so one may still be lower."]}, "run_times": {"this_property": ["r²SCAN single point with independent-particle optics (6 atoms, 640 k-points, 34 empty bands): 3.5 min on 4 vCPUs (AMD EPYC)."]}}